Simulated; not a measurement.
{"formula": "BAs", "crystal": "BAs", "space_group": "F-43m", "property": "how much a point defect lowers the lattice thermal conductivity", "of": {"defect": "Sn on As's site", "site": "4c (0.25, 0.25, 0.25)", "charge": 0, "unpaired_electrons": 1, "masses_amu": {"Sn": 118.7, "As": 74.9}, "1e20_per_cm3_as_percent_of_the_atoms": 0.14}, "method": {"programs": "VASP 6.6.1, with our own scripts for the relaxations and force constants", "steps": ["The defect's spin and starting structure were taken from a separate search of ours in VASP, among several structures. By that search's energies in r²SCAN, set against HSE06's band edges, this is its stable charge for Fermi levels from 0 to 0.23 eV above the valence-band top, in a gap of 1.83 eV.", "The aim was to relax it in r²SCAN in supercells of 64 and 216 sites, and in HSE06 and PBEsol in 64, and to take its force constants from moving the nearby atoms by ±0.02 Å, for its scattering of phonons. The runs have a cutoff of 420 eV and one k-point, away from Γ, but for r²SCAN's relaxation in the small supercell, which has 4 symmetric ones."], "sites_in_the_supercells": {"small": 64, "large": 216}}, "no_result": "Relaxed in r²SCAN, in the small supercell with 4 symmetric k-points, its highest filled level lies only 0.06 eV below the lowest empty one of that spin. Its vibrations would then mix those levels, which force constants don't describe.", "structure": {"host": {"cell_in_Å": {"r²SCAN": {"a": 4.787}, "HSE06": {"a": 4.768}, "PBEsol": {"a": 4.778}}, "sites_in_r²SCAN": [["B", "4a", 0.0, 0.0, 0.0], ["As", "4c", 0.25, 0.25, 0.25]], "starting_structure": "a measured one from the Crystallography Open Database"}}, "run_times": ["r²SCAN relaxation in VASP (64 atoms): 261 s on 32 vCPUs (Intel Xeon)."]}